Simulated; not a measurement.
{"formula": "Cs3Cd2F7", "space_group": "I4/mmm", "property": "band gap under pressure", "method": {"name": "r²SCAN, from cells of slightly less and more volume with the shape and atoms relaxed, at 0 K", "program": "dft", "known_error": "In our tests of r²SCAN on nine mostly stiff crystals without moments, the gap's dE/d ln V was on average 1.0 eV from the measured one and its dE/dP 7 meV per GPa, though a soft crystal's error per GPa can be many times that."}, "notes": ["The remaining notes are on the crystal's structure and ground state.", "The gap of a halide in r²SCAN is typically 25 to 35% too narrow, by our tests."], "structure": {"cell": {"a": 4.482, "c": 23.646}, "sites": [["Cs", "2a", 0, 0, 0], ["Cs", "4e", 0, 0, 0.1857], ["Cd", "4e", 0, 0, 0.4052], ["F", "2b", 0, 0, 0.5], ["F", "4e", 0, 0, 0.3118], ["F", "8g", 0, 0.5, 0.0943]], "relaxed_in": "r²SCAN", "starting_structure": "a calculated one from the Open Quantum Materials Database"}, "values": {"gap_slope_with_pressure_meV_per_GPa": 33.2, "gap_slope_with_log_volume_eV": -1.54, "least_direct_gap_slope_with_log_volume_eV": -4.96, "hydrostatic_bulk_modulus_GPa": 46.4}, "ground_state": {"method": "r²SCAN", "program": "dft", "energy_above_hull_meV_per_atom": 0, "band_gap_eV": 4.53, "magnetic_order": "none"}, "notes_on_the_results": {"notes": ["With 2% less and more volume (steps of 0.02 in ln V), and the shape and atoms relaxed, the pressure changes by +0.99 and −0.86 GPa, which is a bulk modulus of 46.4 GPa. Each 1% of volume changes a by 0.30% and c by 0.40%.", "The r²SCAN gap changes by +33 meV when squeezed and by −29 meV when stretched, so dE/d ln V is −1.54 eV and dE/dP is 33.2 meV per GPa.", "The least direct gap changes by +102 meV when squeezed and by −96 meV when stretched, so its dE/d ln V is −4.96 eV and its dE/dP is 106.9 meV per GPa."]}, "run_times": {"this_property": ["r²SCAN relaxation in a fixed cell, 5 runs (12 atoms, 243 k-points): from 7 s (2 steps) to 25 s (5 steps) on 16 vCPUs (Intel Xeon), summing to 67 s.", "r²SCAN single point with band energies, 3 runs (12 atoms, 49 k-points, bands at 27 k-points): 15 s each on 4 vCPUs (Intel Xeon), summing to 45 s.", "Together these used 21 vCPU-minutes."]}}